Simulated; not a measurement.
{"property": "segregation of a dopant, solute or vacancy to a planar fault", "host": "Pt", "host_structure": "fcc", "fault": "coherent twin boundary on (1 1 1)", "guest": "Fe on a site of Pt", "series": ["Guests on sites of Pt at the coherent twin boundary on (1 1 1) in fcc Pt"], "definition": "A segregation energy is that of the cell with the guest at a site, less that with it at the reference, 9.1 Å from the fault's middle. A negative one means that the fault binds the guest.", "method": "r²SCAN, with plane waves and PAW, in a fixed periodic cell of 192 sites, in which the faults lie 18 Å apart and the guest 9.7 Å from its images. The learned potential PET-MAD, which knows no charge, relaxed 15 starts, with the guest or its neighbours pushed off each site. r²SCAN relaxed every atom, from each ideal site, keeping each start's symmetry. The plane waves faded out smoothly about a cutoff of 570 eV, with Gaussian smearing of 0.2 eV, and energies are taken to zero width. It was relaxed on 4×4×1 k-points, and its energy is on 7×7×2. The DFT code's search for lower electronic states ran on each final structure, on the coarser mesh, and included magnetic ones. PBEsol and RPBE repeated the main sites as single points on r²SCAN's structures, at 390 and 390 eV. The structures were scaled by 0.994 for PBEsol and 1.013 for RPBE, which brings the pure host to that functional's own volume. There is no spin–orbit coupling, and no vibration or temperature. Neighbours are listed out to 3.40 Å, or to 1.22 times the nearest one's distance if that is more.", "known_errors": "No segregation energy has been checked directly. The changes that they imply in an intrinsic fault's energy missed their check against four measured alloys of Cu and Ag, with 5 to 10% of solute: all fell, as measured, but the median error was 75% (8 mJ/m²), and the three of Cu fell too far. Wider or longer cells, or denser k-meshes, moved the energies of ten substitutional solutes in nonmagnetic elemental metals by 0.005 eV (5%) on average, and at most by 0.02. Larger cells weren't tried in compounds. A search with three times the starts and no symmetry changed one of 13 cases drawn at random, none of them an interstitial, by over 0.01 eV. That was Ni in TiN, by 0.06, which can leave its site in several directions. A metal's expansion is an estimate, corrected by the finer mesh's stress and a guessed stiffness, and can differ by 0.05 Å from its relaxed structure's.", "segregation_energy_on_the_site_nearest_the_fault's_middle_eV": {"r2SCAN": 0.032, "PBEsol": 0.011, "RPBE": 0.013}, "agreement": "The methods agree on the sign. They span 0.021, or 113% of their mean size.", "lowest_site_near_the_fault": {"height_ang": -4.57, "segregation_energy_eV": {"r2SCAN": -0.022, "PBEsol": -0.02, "RPBE": -0.02}}, "sites": [{"height_ang": 0.0, "segregation_energy_eV": {"r2SCAN": 0.032, "PBEsol": 0.011, "RPBE": 0.013}, "r2SCAN": {"without_the_guest": {"stacking": "hexagonal", "neighbours_ang": "6 Pt at 2.787, 6 Pt at 2.808", "bader_charge_e": -0.01}, "neighbours_ang": "12 Pt at 2.744", "move_off_the_site_ang": 0.0, "bader_charge_e": 1.06, "moment_muB": 3.51, "segregation_on_the_coarser_mesh_eV": 0.032}}, {"height_ang": -2.3, "segregation_energy_eV": {"r2SCAN": -0.001, "PBEsol": -0.008, "RPBE": -0.009}, "r2SCAN": {"without_the_guest": {"stacking": "cubic", "neighbours_ang": "9 Pt at 2.786, 3 Pt at 2.808", "bader_charge_e": 0.0}, "neighbours_ang": "12 Pt at 2.745", "move_off_the_site_ang": 0.03, "bader_charge_e": 1.07, "moment_muB": 3.52, "segregation_on_the_coarser_mesh_eV": 0.001}}, {"height_ang": -4.57, "segregation_energy_eV": {"r2SCAN": -0.022, "PBEsol": -0.02, "RPBE": -0.02}, "r2SCAN": {"without_the_guest": {"stacking": "cubic", "neighbours_ang": "12 Pt at 2.786", "bader_charge_e": 0.0}, "neighbours_ang": "3 Pt at 2.725, 3 Pt at 2.735, 6 Pt at 2.745", "move_off_the_site_ang": 0.01, "bader_charge_e": 1.07, "moment_muB": 3.51, "segregation_on_the_coarser_mesh_eV": -0.028}}, {"height_ang": -6.85, "segregation_energy_eV": {"r2SCAN": -0.01}, "r2SCAN": {"without_the_guest": {"stacking": "cubic", "neighbours_ang": "12 Pt at 2.787", "bader_charge_e": 0.0}, "neighbours_ang": "6 Pt at 2.730, 6 Pt at 2.746", "move_off_the_site_ang": 0.0, "bader_charge_e": 1.06, "moment_muB": 3.51, "segregation_on_the_coarser_mesh_eV": -0.008}}, {"height_ang": -9.12, "role": "the reference", "stands_at_eV": 0.0, "r2SCAN": {"without_the_guest": {"stacking": "cubic", "neighbours_ang": "12 Pt at 2.787", "bader_charge_e": 0.0}, "neighbours_ang": "6 Pt at 2.732, 6 Pt at 2.746", "move_off_the_site_ang": 0.0, "bader_charge_e": 1.06, "moment_muB": 3.51}}], "change_in_the_fault's_energy_for_each_percent_of_those_sites_mJ_per_m2": {"about": "It's an estimate for dilute guests spread at random, with no segregation. One part sums the energies on the 5 atomic planes of Pt nearest the fault, and is uncertain by about 1.2, from the reference alone. The other is from the fault's own stress, as each per cent changes the lattice by −0.048%, taken as alike along all axes.", "r2SCAN": -1.3, "its_parts": {"from_the_sites": -0.4, "from_the_lattice": -1.0}}, "relaxation_volume_at_the_reference_from_the_cell's_pressure_r2SCAN_ang3": -2.2, "clean_fault_r2SCAN": {"energy_mJ_per_m2": 163, "expansion_along_the_normal_ang": 0.04, "volume_for_each_site_ang3": 15.34}, "perfect_crystal_r2SCAN": {"space_group": "Fm-3m (225)", "unstrained_cell_to_which_the_indices_refer": {"a_ang": 3.942, "b_ang": 3.942, "c_ang": 3.942, "alpha": 90.0, "beta": 90.0, "gamma": 90.0}, "bulk_modulus_at_fixed_shape_and_sites_GPa": 271}, "structures_r2SCAN": {"about": "The atoms are those nearest the guest, in Å from it, with z along the fault's normal.", "cell_ang": [[8.361, -4.827, 0.0], [0.0, 9.655, 0.0], [0.0, 0.0, 36.49]], "at_a_height_of_0.0_ang": ["Fe 0.000 0.000 0.000", "Pt -1.370 0.791 -2.240", "Pt -1.370 0.791 2.240", "Pt 0.000 -1.582 -2.240", "Pt 0.000 -1.582 2.240", "Pt 1.370 0.791 -2.240", "Pt 1.370 0.791 2.240", "Pt 1.364 2.383 0.000", "Pt 2.746 -0.010 0.000", "Pt -1.382 -2.373 0.000", "Pt 1.382 -2.373 0.000", "Pt -2.746 -0.010 0.000", "Pt -1.364 2.383 0.000", "Pt -2.810 -1.622 -2.294", "Pt -2.810 -1.622 2.294", "Pt 2.810 -1.622 -2.294", "Pt 2.810 -1.622 2.294", "Pt 0.000 3.244 -2.294", "Pt 0.000 3.244 2.294", "Pt -1.394 -0.805 -4.532", "Pt -1.394 -0.805 4.532", "Pt 0.000 1.609 -4.532", "Pt 0.000 1.609 4.532", "Pt 1.394 -0.805 -4.532", "Pt 1.394 -0.805 4.532", "Pt 4.168 2.406 0.000", "Pt 0.000 -4.813 0.000", "Pt -4.168 2.406 0.000", "Pt 4.164 0.790 -2.295", "Pt 4.164 0.790 2.295"], "at_the_reference": ["Fe 0.000 0.000 0.000", "Pt 1.369 0.791 -2.228", "Pt -1.369 -0.791 2.228", "Pt 1.369 -0.791 2.228", "Pt 0.000 -1.581 -2.228", "Pt 0.000 1.581 2.228", "Pt -1.369 0.791 -2.228", "Pt 1.373 2.378 0.000", "Pt 2.746 0.000 0.000", "Pt -1.373 -2.378 0.000", "Pt 1.373 -2.378 0.000", "Pt -2.746 0.000 0.000", "Pt -1.373 2.378 0.000", "Pt 2.807 1.621 2.272", "Pt -2.807 -1.621 -2.272", "Pt 0.000 -3.242 2.272", "Pt 2.807 -1.621 -2.272", "Pt -2.807 1.621 2.272", "Pt 0.000 3.242 -2.272", "Pt 1.394 0.805 4.519", "Pt -1.394 -0.805 -4.519", "Pt 0.000 -1.609 4.519", "Pt 1.394 -0.805 -4.519", "Pt -1.394 0.805 4.519", "Pt 0.000 1.609 -4.519", "Pt -4.163 -0.789 2.266", "Pt 2.765 3.210 -2.266", "Pt -2.765 -3.210 2.266", "Pt 4.163 0.789 -2.266", "Pt -1.398 -4.000 -2.266"]}, "run_times": ["r²SCAN relaxation of the perfect crystal, in the DFT code (1 atoms): 16 s on 8 vCPUs (AMD EPYC).", "r²SCAN relaxation of a fault, with single points of it and of the perfect crystal, in the DFT code, in which at least one calculation stopped for want of memory (16 atoms): 1,510 s on 16 vCPUs (Intel Xeon).", "a search of a guest's sites and forms on the learned potential PET-MAD (192 atoms): 71 s on 16 vCPUs (Intel Xeon).", "r²SCAN runs of the wide cell without a guest, in the DFT code (192 atoms): 151 s on 16 vCPUs (Intel Xeon).", "r²SCAN runs of the wide cell without a guest, in the DFT code (192 atoms): 38 s on one H100.", "r²SCAN relaxation and single point of a guest at one site, in the DFT code, 4 runs (192 atoms): 113 to 140 s each on one H100.", "r²SCAN relaxation and single point of a guest at one site, in the DFT code (192 atoms): 4,905 s on 16 vCPUs (AMD EPYC 9755).", "PBEsol search for the perfect crystal's volume, in the DFT code (1 atoms): 5 s on 8 vCPUs (AMD EPYC).", "PBEsol single points on r²SCAN's structures, in the DFT code, 2 runs (192 atoms): 967 to 1,237 s each on 16 vCPUs (AMD EPYC 9755, Intel Xeon 6975P-C).", "PBEsol single points on r²SCAN's structures, in the DFT code, 2 runs (192 atoms): 35 s each on one H100.", "RPBE search for the perfect crystal's volume, in the DFT code (1 atoms): 5 s on 8 vCPUs (AMD EPYC).", "RPBE single points on r²SCAN's structures, in the DFT code, 2 runs (192 atoms): 1,391 to 2,145 s each on 16 vCPUs (Intel Xeon, Intel Xeon Platinum 8488C).", "RPBE single points on r²SCAN's structures, in the DFT code, 2 runs (192 atoms): 38 s each on one H100."]}